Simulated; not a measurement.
{"formula": "K2Al2Sb2O7", "space_group": "P-3m1", "property": "relaxed structure and formation energy", "method": {"name": "r²SCAN", "program": "dft", "known_error": "On oxides and halides in our tests, it missed measured formation enthalpies by 0.07 eV per atom and volumes by 1% on average. Its competing phases and elements may have used any of our builds. Put on one zero, their energies agreed within 0.13 meV per atom in nine of ten, but about one magnetic run in fifty ended in another state."}, "notes": ["A learned potential took the relaxation's first steps, and DFT finished it. No distortion of lower symmetry was looked for, except any that an order of spins or orbitals brings, so the crystal may be unstable against one.", "The values with spin–orbit coupling rest on a further run, with no atom moved. All the others leave it out.", "The hull is built from a list of measured and predicted phases of these elements, in the same method. Most of those were relaxed by a learned potential and then loosely by DFT, which in a few left the potential's cell as it was.", "A label such as O1 counts that element's sites, in the structure's order.", "The formation energy is relative to bcc K, fcc Al, rhombohedral Sb and O₂ molecules.", "Our list of phases has no other structure of this formula, so none was compared.", "The gap in r²SCAN is typically 20 to 30% too narrow, by our tests."], "structure": {"cell": {"a": 5.654, "c": 8.046}, "sites": [["K", "2d", "1/3", "2/3", 0.4086], ["Al", "2c", 0, 0, 0.213], ["Sb", "2d", "1/3", "2/3", 0.8443], ["O", "1a", 0, 0, 0], ["O", "6i", 0.1686, 0.8314, 0.7086]], "relaxed_in": "r²SCAN", "before_relaxation": {"source": "a measured one from the Crystallography Open Database", "space_group": "P-3m1", "cell": {"a": 5.632, "c": 8.045}, "sites": [["K", "2d", "1/3", "2/3", 0.4103], ["Al", "2c", 0, 0, 0.2116], ["Sb", "2d", "1/3", "2/3", 0.8448], ["O", "1a", 0, 0, 0], ["O", "6i", 0.1687, 0.8313, 0.7105]]}}, "values": {"formation_energy_eV_per_atom": -2.338, "energy_above_hull_meV_per_atom": 0, "cohesive_energy_eV_per_atom": 4.94, "band_gap_eV": 3.85, "gap_is_direct": false, "least_direct_gap_eV": 4.05, "density_g_per_cm3": 3.64, "volume_Å3_per_atom": 17.13, "magnetic_order": "none", "formation_energy_with_spin_orbit_eV_per_atom": -2.333, "band_gap_with_spin_orbit_eV": 3.84, "least_direct_gap_with_spin_orbit_eV": 4.04, "dimensions_of_bonding": 3, "is_polar": false, "nearest_neighbours_Å": {"Al–O": 1.71, "Sb–O": 1.95, "K–O": 2.9}, "neighbours": {"K": "9 O (3 at 2.90 and 6 at 2.98 Å)", "Al": "4 O (1 at 1.71 and 3 at 1.77 Å) [AlO₄ tetrahedron]", "Sb": "3 O at 1.95 Å [SbO₃ trigonal pyramid]", "O1": "2 Al at 1.71 Å (180° apart)", "O2": "1 Al at 1.77 Å, 1 Sb at 1.95 Å (Al–O–Sb 125°) and 3 K (1 at 2.90 and 2 at 2.98 Å)"}, "shortest_distances_of_other_pairs_Å": {"Al–Sb": 3.3, "Al–Al": 3.43, "K–Sb": 3.51, "K–K": 3.58, "K–Al": 3.62}, "lowest_mixture_of_other_formulas": [{"formula": "KSbO2", "space_group": "C2/c", "share_of_atoms": 0.531, "formation_energy_eV_per_atom": -1.654, "structure_is_from": "the Materials Project"}, {"formula": "KAl11O17", "space_group": "P6_3/mmc", "share_of_atoms": 0.406, "formation_energy_eV_per_atom": -3.251, "structure_is_from": "the Materials Project"}, {"formula": "KSb3O5", "space_group": "P2_1/c", "share_of_atoms": 0.063, "formation_energy_eV_per_atom": -1.539, "structure_is_from": "the Materials Project"}], "energy_above_that_mixture_meV_per_atom": -44}, "measured": ["Measured at an unlisted temperature: a = 5.632 Å and c = 8.045 Å (Hirschle and Röhr, Acta Crystallographica C, 2000; COD 2010514). The relaxed volume is 0.8% larger. In the measured cell, the relaxed fractional coordinates put every atom within 0.02 Å of its measured place.", "Measured: volume 17.00 Å³/atom (293 K, diffraction)."], "notes_on_the_results": {"notes": ["Through its 4 O, Al shares corners with 1 Al (Al–O–Al 180°) and 3 Sb. Through its 3 O, Sb shares corners with 3 Al. That count leaves out K.", "The relaxed crystal is itself among the listed phases, one from the Materials Project, and the Materials Project or the COD lists a sample in its space group.", "No moments survive from a start with parallel spins.", "The band gap is indirect, from a point near k = (0.11, 0.03, 0) to K. The least direct gap lies at a point near k = (0.31, 0.31, 0). Here k is in the reciprocal axes of the conventional cell."]}, "run_times": {"relaxation_and_ground_state": ["r²SCAN single point, 3 runs (13 atoms): from 7 s (36 k-points) to 12 s (240 k-points) on 4 vCPUs (AMD EPYC), summing to 31 s.", "r²SCAN relaxation (13 atoms, 48 k-points, 6 steps): 10 s on 4 vCPUs (AMD EPYC).", "r²SCAN single point with band energies, 2 runs (13 atoms, 48 k-points): 10 s (bands at 15 k-points) and 12 s (bands at 40 k-points) on 4 vCPUs (AMD EPYC).", "r²SCAN+SOC single point with band energies (13 atoms, 36 k-points, bands at 13 k-points): 8 s on 16 vCPUs (AMD EPYC).", "Together these used 6.3 vCPU-minutes."]}}